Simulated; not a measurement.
{"film": "amorphous Si₂N₂O", "gas": "H₂O", "method": "Plane-wave PAW DFT in VASP 6.6.1, at Γ, in fixed periodic cells with one neutral molecule or atom of the gas. The learned potential PET-MAD-S 1.6, with D3, proposed the sites and paths, and chose the optimiser's steps. Any structure here was then relaxed on r²SCAN+rVV10's own forces, with a cutoff of 400 eV and VASP's standard PAW datasets for most non-metals. Those settings also gave the vibrations, and leave multiple bonds such as N₂'s about 1% too long. Energies are single points at those structures, with more accurate datasets and a cutoff of 600 eV, in r²SCAN+rVV10, rev-vdW-DF2, PBE0-D3(BJ) and r²SCAN. The last lacks long-range dispersion, and any of them may prefer another site or path than the first's. Spin is assumed to be absent. Energies have no zero-point or thermal term, unless they say so.", "cells": "The film is modelled by 6 periodic cells, with no surface, which were chosen from 32 for a low energy, a wide gap and few dangling bonds. First the learned potential PET-MAD-S 1.6 quenched 1 from the melt at a median of about 60 K/ps, with springs to keep hot anions from pairing; learned NEP potentials quenched 5 from the melt at a median of about 4 K/ps and a chosen density, with springs against gas molecules, and the learned PET-MAD-S 1.6 annealed those. r²SCAN, in an earlier build of our DFT code, then aged each by keeping whichever of over 100 local disturbances lowered it, and r²SCAN+rVV10 relaxed it to zero stress. This case tried 5 of them, with their atoms relaxed again in VASP.", "check_against_measurements": "This case has no verdict of its own. r²SCAN+rVV10's medians, with zero-point energy, were compared with measurements by marks that were set beforehand. For He, Ne, H₂, O₂, Ar and N₂ in plain, melt-quenched amorphous SiO₂ they're 0.07 eV from silica glass's heats of solution on average, and five bind too strongly. That passes the mark of 0.1 eV, but is 64% of their mean size, so it shows little more than that they're small. SiO₂ of ordinary density that was built by bond switching does the same.", "known_errors": "These are in r²SCAN+rVV10, with percentages of the values' mean size. A case's cells scatter by 0.12 eV (33%) on average, as a standard deviation, so a median of five is itself rough. In cells of 22 films, nearly all of light elements, eight k-points, relaxing at the final settings, or single points in a second code (our DFT code) each moved the value by at most 0.006 eV (under 2%) on average, as did eight copies of the cell with one molecule, in the learned potential. A harder search from another seed found a site more than 0.05 eV lower in 1 of 30 cells, by 0.38 eV (57% of that one).", "film_alone": {"atoms_in_a_cell": {"N": 44, "O": 22, "Si": 44}, "density_g_per_cm3": 2.83, "median_gap_at_Γ_eV": {"r²SCAN+rVV10": 3.74, "rev-vdW-DF2": 3.25, "PBE0-D3(BJ)": 5.47, "r²SCAN": 3.81}}, "definitions": "A cell's energy of solution is that of moving one molecule or atom from the vacuum to the lowest site found in that cell, and is negative where it binds. The gas has to stay whole, with no new covalent bond, though it may bind to a metal's ion, and H₂O, NH₃, HF and H₂ to any cation. The potential relaxed it from dozens of starts in each cell, and r²SCAN+rVV10 from the lowest few of those. A real film also has rare sites that cells so small lack, which could hold the first of a gas more tightly. The gas's vibrations are harmonic, with the film held. One whose force constant is negative or under 0.05 eV/Å² is listed as soft, and is raised to that wherever it's used. The film's strain energy is that of its atoms as they stand, with the gas taken away, minus the relaxed film's. Two of the film's atoms count as bonded up to 0.33 Å beyond their covalent radii's sum, but not a metal to a metal, Si or Ge, nor two cations that only share an edge. A bond is listed as broken or made only if their distance also changes by more than 0.5 Å.", "cells_with_a_value": 5, "doubts": ["Some of these results are doubtful; see the notes after them."], "free_gas_in_r²SCAN+rVV10": {"bonds_Å": [0.964, 0.965], "wavenumbers_per_cm": [1610, 3790, 3910]}, "median_energy_of_solution_eV": {"r²SCAN+rVV10": -0.7, "rev-vdW-DF2": -0.58, "PBE0-D3(BJ)": -0.58, "r²SCAN": -0.43}, "methods_with_dispersion_agree": {"on_the_sign": true, "spread_eV": 0.12, "as_a_percent_of_r²SCAN+rVV10's": 17}, "r²SCAN+rVV10's_median_with_the_gas's_zero-point_energy_eV": -0.58, "by_cell": {"cell 1": {"energy_above_the_free_gas_eV": {"r²SCAN+rVV10": -0.7, "rev-vdW-DF2": -0.6, "PBE0-D3(BJ)": -0.58, "r²SCAN": -0.43}, "r²SCAN+rVV10": {"zero-point_energy_above_the_free_gas's_eV": 0.13, "gas's_wavenumbers_per_cm": [150, 300, 370, 470, 630, 830, 1540, 3500, 3650], "gas's_bonds_Å": [0.976, 0.983], "nearest_contacts_Å": "O···Si 1.91, H···O 2.02, H···O 2.20, H···O 2.28, O···O 2.36, H···N 2.69", "gas's_Bader_charge": 0.0, "from_its_centre_to_the_untouched_film's_nearest_atom_Å": 2.05, "film's_largest_move_Å": "O 0.36", "film's_strain_energy_eV": 1.25, "film's_bonds_changed": "none", "gas's_atoms_from_its_centre_Å": "O -0.01 0.06 -0.02; H -0.61 -0.66 -0.29; H 0.71 -0.29 0.55", "film's_atoms_within_4_Å_of_that_centre": "Si -0.74 1.75 0.46; O 0.55 1.76 1.53; O -1.72 1.44 -0.85; O -1.14 -2.55 0.19; O -1.91 1.42 1.58; O 2.83 0.28 0.55; N 1.92 2.30 -1.38; Si 3.04 1.11 -0.82; N 1.28 -2.75 1.47; N -0.44 3.44 -0.20; Si 0.48 1.53 3.12; Si 0.43 3.09 -1.67; N -3.41 -0.52 -0.83; Si -0.42 -3.16 1.55; Si -3.31 1.17 -0.87; O -0.30 2.25 -2.87; N 0.29 -0.08 3.81; O -0.94 -2.36 2.90; O 0.31 -2.20 -3.20; Si 3.69 -1.08 0.82; N 3.33 0.01 -2.12"}}, "cell 2": {"energy_above_the_free_gas_eV": {"r²SCAN+rVV10": -0.75, "rev-vdW-DF2": -0.63, "PBE0-D3(BJ)": -0.7, "r²SCAN": -0.49}, "r²SCAN+rVV10": {"zero-point_energy_above_the_free_gas's_eV": 0.12, "gas's_wavenumbers_per_cm": [240, 320, 390, 560, 790, 900, 1550, 2920, 3540], "gas's_bonds_Å": [0.978, 1.006], "nearest_contacts_Å": "H···N 1.69, H···O 1.84, O···Si 1.96, H···O 2.46, H···Si 2.46, O···N 2.53", "gas's_Bader_charge": -0.06, "from_its_centre_to_the_untouched_film's_nearest_atom_Å": 2.23, "film's_largest_move_Å": "Si 0.22", "film's_strain_energy_eV": 0.69, "film's_bonds_changed": "none", "gas's_atoms_from_its_centre_Å": "O -0.01 -0.06 0.00; H -0.16 0.54 -0.80; H 0.26 0.40 0.82", "film's_atoms_within_4_Å_of_that_centre": "Si -0.74 -1.87 -0.09; O -1.68 -1.32 -1.34; N 0.93 -2.36 -0.45; O 0.02 0.17 2.63; N -0.47 1.60 -2.07; N -1.68 -1.58 1.35; Si -1.52 -0.34 2.50; N 2.99 -0.31 -0.69; Si 2.29 -1.73 -1.30; Si -0.96 2.86 -0.99; N -2.05 2.45 0.24; O 2.40 -0.28 2.20; O 0.45 3.26 -0.19; O -2.49 0.92 2.04; O -0.51 2.56 2.39; Si 1.26 -0.68 3.27; Si 3.48 -0.30 0.99; O -3.67 0.13 -0.39; Si -3.29 -1.28 -1.11; Si 0.96 2.36 -2.73; N -1.09 -3.68 -0.25; N 2.48 2.16 -2.07; N 1.86 -1.81 -2.96; Si -0.78 0.91 -3.76; O 0.63 -2.17 3.24; Si 3.60 1.30 -1.05; Si -3.61 1.68 0.02"}}, "cell 3": {"energy_above_the_free_gas_eV": {"r²SCAN+rVV10": -0.45, "rev-vdW-DF2": -0.38, "PBE0-D3(BJ)": -0.39, "r²SCAN": -0.18}, "r²SCAN+rVV10": {"zero-point_energy_above_the_free_gas's_eV": 0.13, "gas's_wavenumbers_per_cm": [220, 260, 310, 490, 730, 890, 1540, 3350, 3580], "gas's_bonds_Å": [0.977, 0.987], "nearest_contacts_Å": "H···O 1.79, H···N 1.91, O···Si 2.06, O···O 2.46, H···Si 2.54, O···N 2.63", "gas's_Bader_charge": -0.04, "from_its_centre_to_the_untouched_film's_nearest_atom_Å": 2.35, "film's_largest_move_Å": "Si 0.25", "film's_strain_energy_eV": 0.67, "film's_bonds_changed": "none", "gas's_atoms_from_its_centre_Å": "O 0.06 -0.03 0.01; H -0.68 -0.42 -0.50; H -0.21 0.84 0.39", "film's_atoms_within_4_Å_of_that_centre": "Si 1.72 -0.38 -1.16; O 1.42 -1.94 -0.71; O -1.06 -2.00 -1.24; N 2.46 0.97 -0.35; N 0.99 0.66 -2.43; N -0.91 2.43 1.20; O 2.37 -1.22 1.39; Si 1.85 1.98 -1.65; Si -2.03 -2.53 -0.04; N -1.38 -2.67 1.50; N 0.62 3.11 -1.11; Si 2.33 -2.55 0.49; N -3.27 1.20 -0.50; Si 0.39 3.48 0.59; Si -2.56 2.42 0.49; Si 0.19 0.04 -3.79; N -1.32 -0.75 -3.48; N 3.10 -0.83 -2.22; Si -1.42 -2.35 -2.81"}}, "cell 4": {"energy_above_the_free_gas_eV": {"r²SCAN+rVV10": -0.73, "rev-vdW-DF2": -0.57, "PBE0-D3(BJ)": -0.68, "r²SCAN": -0.48}, "r²SCAN+rVV10": {"zero-point_energy_above_the_free_gas's_eV": 0.12, "gas's_wavenumbers_per_cm": [210, 240, 330, 490, 590, 770, 1620, 3290, 3710], "gas's_bonds_Å": [0.972, 0.991], "nearest_contacts_Å": "H···O 1.72, H···O 2.04, O···Si 2.17, H···O 2.26, H···Si 2.54, O···O 2.56", "gas's_Bader_charge": -0.02, "from_its_centre_to_the_untouched_film's_nearest_atom_Å": 2.37, "film's_largest_move_Å": "Si 0.15", "film's_strain_energy_eV": 0.48, "film's_bonds_changed": "none", "gas's_atoms_from_its_centre_Å": "O 0.04 0.05 0.01; H 0.32 -0.77 -0.46; H -0.88 -0.10 0.30", "film's_atoms_within_4_Å_of_that_centre": "Si 0.96 1.60 1.24; O -0.64 1.71 1.62; O 0.41 -1.72 -1.89; O 1.97 0.42 1.65; N 1.36 2.39 -0.30; O -2.13 -1.60 0.90; Si 1.24 1.76 -1.85; N -0.07 0.77 -2.83; Si 1.15 -0.65 -2.85; N 2.35 0.44 -2.29; N -2.59 -0.85 -1.91; Si -1.83 0.45 -2.83; Si -1.22 -2.87 1.45; O -0.08 -3.43 0.47; N -0.31 -2.22 2.72; N -2.96 1.58 -2.09; N 1.63 2.94 2.10; Si -1.62 2.72 2.43"}}, "cell 5": {"energy_above_the_free_gas_eV": {"r²SCAN+rVV10": -0.64, "rev-vdW-DF2": -0.58, "PBE0-D3(BJ)": -0.56, "r²SCAN": -0.4}, "r²SCAN+rVV10": {"zero-point_energy_above_the_free_gas's_eV": 0.05, "gas's_wavenumbers_per_cm": [60, 80, 110, 180, 270, 350, 1610, 3700, 3820], "gas's_bonds_Å": [0.968, 0.972], "nearest_contacts_Å": "H···N 2.48, H···O 3.02, O···O 3.08, H···Si 3.13, H···N 3.13, H···O 3.13", "gas's_Bader_charge": 0.0, "from_its_centre_to_the_untouched_film's_nearest_atom_Å": 3.14, "film's_largest_move_Å": "Si 0.03", "film's_strain_energy_eV": 0.03, "film's_bonds_changed": "none", "gas's_atoms_from_its_centre_Å": "O -0.02 -0.06 0.03; H 0.68 0.03 -0.63; H -0.31 0.86 0.19", "film's_atoms_within_4_Å_of_that_centre": "O -0.70 -2.91 0.99; O 1.65 -2.05 1.85; Si 0.06 -2.27 2.30; N 1.02 -0.12 -3.08; O 1.31 0.99 2.87; N -0.60 -0.93 3.13; O -3.13 -0.76 0.86; N -1.39 -0.67 -3.07; Si -0.16 0.72 3.49; N 2.22 -2.69 -0.81; N 3.23 1.41 0.72; Si 0.08 -1.60 -3.23; N -3.30 0.52 -1.45; O -1.17 1.87 2.90; Si -2.84 -0.98 -2.19; Si -0.43 0.74 -3.66; N -1.21 2.11 -2.92; O -2.80 -2.35 -1.31; Si 2.86 1.14 2.41; O 0.60 3.58 -1.47; Si 2.75 -2.69 0.86"}}}, "notes_on_the_results": {"doubts": ["The gas broke up or bonded to the film in 187 of the learned potential's 1090 relaxations to a site, and in r²SCAN+rVV10's runs at 1 of 15 sites. Those runs are left out. Many starts force it into tight places, so that share isn't a likelihood. Such a reaction could hold it more tightly, or carry it through in another form."]}, "run_times": ["r²SCAN+rVV10 relaxation and vibrations of the free gas, in VASP (3 atoms): 507 s on 16 vCPUs (Intel Xeon).", "single points in r²SCAN+rVV10, then rev-vdW-DF2, then r²SCAN, then PBE0-D3(BJ), in VASP, 16 runs (3 to 113 atoms): 158 to 1,944 s each on 16 vCPUs (AMD EPYC, Intel Xeon).", "r²SCAN+rVV10 relaxation of the film alone, in VASP, 11 runs (110 atoms): 142 to 354 s each on 16 vCPUs (AMD EPYC, Intel Xeon).", "the search for sites and paths with the learned potential PET-MAD-S 1.6, 5 runs (113 atoms): 1,880 to 6,617 s each on 16 vCPUs (AMD EPYC, Intel Xeon).", "r²SCAN+rVV10 relaxation of the gas at a site, in VASP, 15 runs (113 atoms): 101 to 847 s each on 16 vCPUs (AMD EPYC, Intel Xeon).", "r²SCAN+rVV10 search for the saddle at a top, in VASP, 22 runs (113 atoms): 274 to 1,786 s each on 16 vCPUs (AMD EPYC, Intel Xeon).", "r²SCAN+rVV10 relaxations from both sides of the highest top, in VASP, 5 runs (113 atoms): 779 to 2,074 s each on 16 vCPUs (AMD EPYC, Intel Xeon).", "single points in r²SCAN+rVV10, in VASP, 10 runs (110 atoms): 177 to 280 s each on 16 vCPUs (AMD EPYC, Intel Xeon).", "r²SCAN+rVV10 vibrations of the gas in the held film, in VASP, 10 runs (113 atoms): 676 to 858 s each on 16 vCPUs (AMD EPYC, Intel Xeon)."]}